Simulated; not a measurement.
{"formula": "Ta3SBr4Cl3", "space_group": "P3m1", "property": "effective masses", "method": {"name": "r²SCAN+rVV10 without spin–orbit coupling or phonons, as the bare bands' conductivity masses, averaged over each edge's carriers at 300 K", "program": "The DFT code and BoltzTraP2 26.3.1"}, "notes": ["A carrier's mass is the harmonic mean over directions.", "The distance to the next band is the least at one k-point, among the states within 0.1 eV of the edge.", "The remaining notes are on the crystal's structure and ground state.", "The gap of a halide in r²SCAN+rVV10 is typically 25 to 35% too narrow, by our tests."], "caution": "Some of these results are doubtful; see the notes after them.", "structure": {"cell": {"a": 6.987, "c": 6.19}, "sites": [["Ta", "3d", 0.1341, 0.8659, 0], ["S", "1a", 0, 0, 0.2833], ["Br", "1b", "1/3", "2/3", 0.7678], ["Br", "3d", 0.5024, 0.4976, 0.2316], ["Cl", "3d", 0.8345, 0.1655, 0.7485]], "relaxed_in": "r²SCAN+rVV10", "starting_structure": "a calculated one, made by putting other elements into a structure from the Materials Project or the Crystallography Open Database and relaxing it with the learned potential PET-OMat"}, "values": {"electron_mass_mₑ": 3.1, "electron_masses_by_direction_mₑ": {"in the ab plane": 5.4, "along c": 1.7}, "electron_density_of_states_mass_mₑ": 5.4, "effective_density_of_conduction_states_at_300_K_per_cm3": 3.2e+20, "conduction_bottom_at": "M", "distance_to_the_next_conduction_band_eV": 0.96, "hole_mass_mₑ": 8.0, "hole_masses_by_direction_mₑ": {"in the ab plane": 7.0, "along c": 11}, "hole_density_of_states_mass_mₑ": 11, "effective_density_of_valence_states_at_300_K_per_cm3": 9.6e+20, "valence_top_at": "M", "distance_to_the_next_valence_band_eV": 0.01}, "ground_state": {"method": "r²SCAN+rVV10", "program": "dft", "energy_above_hull_meV_per_atom": 0, "magnetic_order": "none"}, "notes_on_the_results": {"on_the_method": {"known_error": "We have no test on bands as narrow as its electrons' and holes', whose masses depend strongly on the functional, and whose real carriers often hop as small polarons."}}, "run_times": {"this_property": ["r²SCAN+rVV10 single point with band energies (11 atoms, 48 k-points, bands at 31 k-points): 14 s on 4 vCPUs (Intel Xeon).", "r²SCAN+rVV10 single point with band energies, 3 runs (11 atoms, 48 k-points): from 11 s (bands at 160 k-points) to 26 s (bands at 320 k-points) on 16 vCPUs, summing to 54 s.", "BoltzTraP2, band interpolation and Boltzmann transport (11 atoms, 3 bands, 167 irreducible k-points): 3 s on 4 vCPUs (AMD EPYC).", "Together these used 16 vCPU-minutes."]}}